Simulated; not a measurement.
{"formula": "Cu2ZnGeS4", "space_group": "I-42m", "property": "core-level shift in X-ray photoemission", "of": {"line": "Ge 3d", "reference": "germanium, in space group 227"}, "method": {"name": "r²SCAN without spin–orbit coupling, with a core electron taken out of one atom in a supercell of 64 atoms, and the valence electrons relaxed (ΔSCF). Our own script subtracts the reference crystal's result", "program": "VASP 6.6.1, with our DFT code and pydefect 0.10.1 for a charged supercell's images", "known_error": "In our tests on 31 lines of mostly covalent crystals with a gap and no oxygen or halogen, it missed the measured shifts by 0.3 eV on average, usually too high, and by about 0.9 in diamond, AlN and ZnS, while in ionic oxides most shifts were about 1 eV too high."}, "notes": ["The hole leaves the supercell charged. The screening part includes a correction of +0.24 eV for its periodic images, with the electrons' permittivity of 7.8 to 8.7 that our DFT code gives in r²SCAN.", "Counted from the valence band's top, as the known error's measurements of such crystals are too, a shift tells as much of that top as of the atom's charge. Counted from the Fermi level, as most spectra are, the line would lie higher by up to that top's real distance from the conduction band. The top is r²SCAN's, whose error differs between kinds of state, so a small shift between two crystals with unlike tops may be the functional's.", "The reference is counted from its valence band's top, so the shift is higher than it would be from its Fermi level, by up to its gap. The reference's hole is corrected for its periodic images, and that is subtracted with it.", "A positive shift is a higher binding energy than the reference's. The initial-state part is from the level's depth in the ground state, and the screening part is positive where the hole is screened less well than in the reference. Satellites, vibrations and surfaces are left out.", "The level's depth is from the crystal's own cell, and the screening part from two runs of the supercell with the same settings, with the hole and without. There the hole's atom is a species of its own, and the others may have softer PAW files.", "The reference was calculated at its measured structure.", "The remaining notes are on the crystal's structure and ground state.", "r²SCAN puts Cu's and Ag's filled d levels too high, so such a compound's gap is typically 0.6 to 1.1 eV too narrow, and can close."], "values": {"binding_energy_from_the_valence_band_top_eV": 30.69, "binding_energy_shift_eV": 1.33, "initial_state_part_eV": 1.19, "screening_part_eV": 0.14, "counted_from": "the valence band's top", "reference_counted_from": "the valence band's top"}, "structure": {"cell": {"a": 5.28, "c": 10.627}, "sites": [["Cu", "4d", 0, 0.5, 0.25], ["Zn", "2a", 0, 0, 0], ["Ge", "2b", 0, 0, 0.5], ["S", "8i", 0.2422, 0.2422, 0.3731]], "relaxed_in": "r²SCAN", "starting_structure": "a calculated one from the Materials Project"}, "ground_state": {"method": "r²SCAN", "program": "our DFT code", "energy_above_hull_meV_per_atom": 0, "magnetic_order": "none"}, "run_times": {"this_property": ["Our DFT code, r²SCAN DFPT permittivity and Born charges with their ground state (8 atoms, 245 k-points, 245-point k-mesh for the density and further k-points of its own for the field's response): 31 s on 16 vCPUs (AMD EPYC).", "Our DFT code, r²SCAN DFPT permittivity and Born charges with their ground state (2 atoms, 9×9×9 k-mesh, 9×9×9 k-mesh for the density and further k-points of its own for the field's response): 6 s on 4 vCPUs (AMD EPYC).", "pydefect, image-charge correction, 2 runs: 2 to 3 s each on 4 vCPUs (AMD EPYC).", "Its runs, timed or not, include those on its reference."]}}